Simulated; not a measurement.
{"step": "CH2OH* → HCHO* + H*", "face": "TiN(100)", "about": "Part of a network of reactions for the thermal atomic layer deposition of TiN on itself. The slab was cut from the crystal at rev-vdW-DF2's lattice (a = 4.230 Å), and is 6.4 Å thick, with its lowest 50% of atoms held and N and Ti outermost. In rev-vdW-DF2 it had the lowest surface energy of 6 endings with the film's own formula, of 6 low-index faces that aren't polar, each in its smallest cell. In rev-vdW-DF2's tests of this slab with Cl, CO and an adatom, a finer k-mesh than the energies' moved an energy of adsorption by up to 0.03 eV (1.4%), a wider cell (where the site was the same) by 0.010 eV (0.5%), and more held layers by 0.12 eV (6.2%), where the percentages are of those energies' mean size. Its low work function can bring the program's warning of density in the vacuum, but 7.5 Å more vacuum moved the energies of NH₃, NH₂ and Br by under 0.001 eV (0.1% of their binding). Vibrations are taken on a rigid slab, so by the reduced mass the stretch of a bond to one of its N, other than H's, can be a quarter or more too low.", "method": "Plane-wave PAW DFT in our DFT code. rev-vdW-DF2 made the structures and vibrations, from starts that learned potentials proposed, and r²SCAN+rVV10, optB88-vdW and RPBE are single points on those structures. optB88-vdW is close kin to rev-vdW-DF2, so their agreement shows little, and RPBE has no dispersion, so it binds large fragments too weakly. A star marks what is adsorbed. Each fragment is alone in its cell on a clean face, where a film that grows is crowded and rough. Energies are electronic, with no zero-point energy unless they say so. The slab is Ti48N48, with its lowest 48 atoms held, in a cell of 1.07 nm² by 22.5 Å, with a dipole correction. Its k-mesh is 2×2 shifted for structures and 3×3 for energies, which are extrapolated from a Gaussian smearing of 0.2 eV. Each energy had a search for lower electronic states. rev-vdW-DF2's also tested for a magnet, and the other methods have spin only where it found one. Wavenumbers are with the slab held still, so by the reduced mass the stretch of a bond to one of its atoms is too low, by up to about half where that atom is much the lighter. Reactants and products are each at their lowest found, and apart, from runs that aren't among those timed here. Atoms count as bonded within 1.22 times the sum of their covalent radii plus 0.1 Å, and hollows of different stacking aren't told apart.", "search": "The learned potential PET-MAD began 18 scans and 40 guesses with the bonds half made, and refined the lowest, which it also tried at 24 other places. Another learned potential climbed from 32 copies of the lowest tops. DFT tried 2 of the lowest paths, and a lower one may exist. Moves between sites and conformers are taken to be faster than the step. One calculator jumped between all these structures, which is the likely cause of any warning on its trajectory's energy.", "known_errors": ["Against 15 barriers of small molecules on Ru, Rh, Ir and NiAl, derived from measurements (three are those of functionals that match molecular beams, one of them RPBE), the mean absolute error was 0.41 eV (46% of the mean size) in rev-vdW-DF2, 0.50 (55%) in r²SCAN+rVV10, 0.35 (39%) in optB88-vdW and 0.16 (18%) in RPBE. On average rev-vdW-DF2 put the 7 from the gas 0.56 eV (77%) too low, the 5 splittings on the surface 0.29 eV (31%) too low and the 3 recombinations 0.28 eV (22%) too high. In rev-vdW-DF2, 29 differences between them of over 0.2 eV (0.87 on average) were 58% off, and 86% had the right sign. So rev-vdW-DF2 missed our pass mark (0.2 eV and 25%, with differences under 50% off and 85% right in sign). RPBE met it. Trends between faces are barely tested. No measured case had a halogen, a precursor or a large ligand, or was on Mo or a silicide.", "A random 162 steps were searched again on PET-MAD alone, about three times as hard and from another seed. In rev-vdW-DF2 its top was over 0.1 eV lower (about 14% of a typical barrier) in 24, and that much higher in 11. Only 10 of the lower ones were converged saddles that lead to the products, and those were at most 0.5 eV lower.", "As a test of the program alone, VASP made r²SCAN+rVV10 single points on the same structures for 1099 steps of smaller fragments without spin. Its barriers differed from our DFT code's by a mean 0.004 eV (0.6% of their mean size), and by at most 0.03."], "outcome": "The top is a saddle that was converged on DFT's forces, with a negative curvature along its mode. DFT relaxations from its two sides gave the structures before and after it. Those could stop at 0.05 eV/Å, so either may be a shelf and no true minimum.", "top_above_the_reactants_eV": {"rev-vdW-DF2": 0.64, "r²SCAN+rVV10": 0.65, "optB88-vdW": 0.69, "RPBE": 0.73, "range": "0.09 eV, 13% of their mean size (0.05 eV without RPBE)"}, "reaction_energy_eV": {"rev-vdW-DF2": 0.1, "r²SCAN+rVV10": -0.08, "optB88-vdW": -0.01, "RPBE": 0.06, "range": "0.18 eV, of values near zero (0.18 eV without RPBE)", "signs": "differ"}, "rates": {"about": "By transition-state theory, at kT/h over the highest in free energy of the top and the two sides, with no tunnelling, diffusion or count of equivalent paths. Where two fragments meet, a constant is per site, and is to be multiplied by both coverages. The adsorbate's atoms vibrate harmonically on a rigid slab, with imaginary modes and those under 50 cm⁻¹ raised to that, which understates the entropy of what is loosely bound.", "°C": [200, 300, 400], "forward": {"rev-vdW-DF2_zero_point_change_to_the_top_eV": -0.12, "rev-vdW-DF2_prefactor_over_the_top_at_300_°C_per_s": "1.9e+12", "log10_rate_constant_per_s": {"rev-vdW-DF2": [6.8, 7.7, 8.4], "r²SCAN+rVV10": [6.7, 7.7, 8.4], "optB88-vdW": [6.2, 7.3, 8.0], "RPBE": [5.8, 7.0, 7.7], "range": [1.0, 0.7, 0.7], "range_without_RPBE": [0.6, 0.4, 0.4]}}, "backward": {"rev-vdW-DF2_zero_point_change_to_the_top_eV": 0.04, "rev-vdW-DF2_prefactor_over_the_top_at_300_°C_per_s": "3.4e+12", "log10_rate_constant_per_s": {"rev-vdW-DF2": [6.4, 7.5, 8.2], "r²SCAN+rVV10": [4.4, 5.8, 6.8], "optB88-vdW": [4.6, 6.0, 7.0], "RPBE": [5.0, 6.3, 7.2], "range": [2.0, 1.7, 1.4], "range_without_RPBE": [2.0, 1.7, 1.4]}}}, "in_rev-vdW-DF2": {"apart": {"CH2OH*": "C to 1 Ti; O to 1 Ti", "HCHO*": "C to 1 Ti; O to 1 Ti", "H*": "H to 1 Ti"}, "along_the_path": {"before": {"eV_against_the_top_on_the_structures_mesh": -0.66, "parting_O4–H5_Å": 0.97, "bonded": "C to 1 Ti; O to 1 Ti"}, "top": {"eV_against_the_top_on_the_structures_mesh": 0.0, "parting_O4–H5_Å": 1.29, "bonded": "C to 1 Ti; O to 1 Ti; H to 1 N and 1 Ti"}, "after": {"eV_against_the_top_on_the_structures_mesh": -0.2, "parting_O4–H5_Å": 1.92, "bonded": "C to 1 Ti; O to 1 Ti; H to 1 N"}}, "at_the_top": {"bonds_to_the_slab_Å": {"C1–Ti(s)": [2.26], "O4–Ti(s)": [2.07], "H5–N(s)": [1.22], "H5–Ti(s)": [2.06]}, "own_bonds_Å": {"C1–H2": 1.1, "C1–H3": 1.11, "C1–O4": 1.45}, "bader_charge_e": -0.55, "bader_charges_e": {"C1": 0.1, "H2": -0.03, "H3": -0.03, "O4": -1.08, "H5": 0.49}, "work_function_eV": {"clean": 3.17, "with_it": 3.7}, "d_band_centre_of_the_bonded_atoms_when_clean_eV": 0.79, "largest_move_of_a_slab_atom_Å": 0.2, "wavenumbers_cm-1": "976i 188 219 352 386 482 548 865 1087 1134 1259 1400 1423 2871 2934", "structure_Å": "C1 0.00 0.00 2.09; H2 0.87 -0.55 2.50; H3 -0.32 0.74 2.85; O4 -1.09 -0.93 1.88; H5 -1.65 -0.10 1.06; Ti(s) 0.46 0.81 0.03; Ti(s) -1.22 -1.82 0.01; N(s) -1.75 0.43 -0.04"}}, "run_times": ["a search for a fragment's poses with the learned potential PET-MAD (101 atoms): 297 s on 16 vCPUs (Intel Xeon).", "a search for a step's saddles with the learned potential PET-MAD (101 atoms): 431 s on 16 vCPUs (Intel Xeon).", "rev-vdW-DF2 search for a saddle and its ends in our DFT code, with the learned potential PET-MAD choosing the steps (101 atoms): 509 s on 16 vCPUs (AMD EPYC).", "rev-vdW-DF2 relaxation of a slab in our DFT code (96 atoms): 72 s on 16 vCPUs (Intel Xeon).", "rev-vdW-DF2 single point on a slab in our DFT code, with a search for lower electronic states, 3 runs (96 to 101 atoms): 50 to 462 s each on 16 vCPUs (AMD EPYC, Intel Xeon).", "r²SCAN+rVV10 single point on a slab in our DFT code, with a search for lower electronic states, 2 runs (96 to 101 atoms): 131 to 137 s each on 16 vCPUs (AMD EPYC).", "optB88-vdW single point on a slab in our DFT code, with a search for lower electronic states, 2 runs (96 to 101 atoms): 61 to 105 s each on 16 vCPUs (AMD EPYC, Intel Xeon).", "RPBE single point on a slab in our DFT code, with a search for lower electronic states, 2 runs (96 to 101 atoms): 44 to 47 s each on 16 vCPUs (AMD EPYC, Intel Xeon).", "searches for saddles and their ends with a learned potential, and not DFT (101 atoms): 19 s on one shared H100.", "rev-vdW-DF2 force constants of an adsorbate by finite differences in our DFT code (101 atoms): 821 s on 16 vCPUs (Intel Xeon)."]}